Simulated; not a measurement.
{"formula": "CoP", "space_group": "Cmc2_1", "property": "electric field gradients and quadrupole couplings", "method": {"name": "r²SCAN", "program": "dft", "known_error": "In our tests on 74 crystals, 83 quadrupole couplings of various elements lay typically 10% from the measured ones, and within 25% four times in five, though small ones can be far off."}, "notes": ["The gradients are for atoms at rest. Vzz is the tensor's principal value of largest size. A coupling is the size of eQVzz/h, for the isotope's tabulated quadrupole moment Q (Stone, IAEA, INDC(NDS)-0833, 2021). A site's number counts its element's sites in the structure's order.", "The remaining notes are on the crystal's structure and ground state.", "r²SCAN puts the magnetic metals Cr, Fe and Co too low in energy beside many of their compounds, so one that has been made can seem unstable, most of all where that element is among its competing phases."], "caution": "Some of these results are doubtful; see the notes after them.", "structure": {"cell": {"a": 9.756, "b": 5.799, "c": 4.944}, "sites": [["Co", "4a", 0, 0.0408, 0], ["Co", "8b", 0.1395, 0.4438, 0.0316], ["P", "4a", 0, 0.3067, 0.3269], ["P", "8b", 0.1651, 0.1866, 0.7002]], "relaxed_in": "r²SCAN", "starting_structure": "a guess, made by putting other elements into another crystal's structure, and relaxing or resizing it with learned potentials"}, "values": {"sites": {"Co1": {"Vzz_1e21_V_per_m2": 1.42, "asymmetry": 0.73, "Vzz_axis": "at 76° to its shortest bond (to P)", "isotope": "59Co", "quadrupole_coupling_size_MHz": 14.5, "highest_NQR_line_MHz": 2.93}, "Co2": {"Vzz_1e21_V_per_m2": 1.94, "asymmetry": 0.31, "Vzz_axis": "at 66° to its shortest bond (to P)", "isotope": "59Co", "quadrupole_coupling_size_MHz": 19.7, "highest_NQR_line_MHz": 4.17}, "P1": {"Vzz_1e21_V_per_m2": -3.59, "asymmetry": 0.29}, "P2": {"Vzz_1e21_V_per_m2": 7.39, "asymmetry": 0.65}}}, "ground_state": {"method": "r²SCAN", "program": "dft", "energy_above_hull_meV_per_atom": 42, "magnetic_order": "none"}, "notes_on_the_results": {"notes": ["By Löwdin's projections, Co1's d orbitals hold 7.98 electrons, and dxy + dx²−y² − (dxz + dyz)/2 − dz² is +0.08, with z along the axis of Vzz; Co2's d orbitals hold 7.99 electrons, and dxy + dx²−y² − (dxz + dyz)/2 − dz² is +0.10, with z along the axis of Vzz. These counts move charge from anions to cations, so they compare only between sites with like neighbours, and to about 0.03 electron. A positive imbalance makes Vzz more positive, but uneven p orbitals, which aren't counted, often outweigh it.", "At P1 and P2, a coarser mesh of k-points may change the gradient by up to a quarter, or by 0.04 × 10²¹ V/m² where it is small.", "The remaining notes are on the crystal's structure and ground state.", "The crystal lies 42 meV per atom above another structure of this formula, a measured one (COD 9008928) in space group Pnma."]}, "run_times": {"this_property": ["r²SCAN single point with electric field gradients (12 atoms, 1,344 k-points): 39 s on 16 vCPUs (Intel Xeon).", "r²SCAN single point with electric field gradients (12 atoms, 600 k-points): 46 s on 4 vCPUs (Intel Xeon).", "r²SCAN single point (12 atoms, 600 k-points): 56 s on 4 vCPUs (Intel Xeon).", "Together these used 17 vCPU-minutes."]}}